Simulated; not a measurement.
{"formula": "SrAuAl4", "space_group": "Cmcm", "property": "Mössbauer parameters", "of": {"nucleus": "197Au"}, "method": {"name": "r²SCAN", "program": "dft", "known_error": "Those of linear gold(I) were 11 to 38% too small, and those of square-planar gold(III) up to 1.9 mm/s off, most of all where the measured one is near zero."}, "notes": ["Spin–orbit coupling is left out, which can move the gradients at and beside Au. In our tests it moved some heavy elements' by next to nothing, and Bi's in Bi₂Se₃ by over half.", "The line was fitted to shifts from −1.47 to +2.45 mm/s, so one outside that range may be further off."], "structure": {"cell": {"a": 4.337, "b": 16.07, "c": 6.975}, "sites": [["Sr", "4c", 0, 0.3793, 0.25], ["Au", "4c", 0, 0.7245, 0.25], ["Al", "4a", 0, 0, 0], ["Al", "4c", 0, 0.5682, 0.25], ["Al", "8f", 0, 0.1806, 0.0557]], "relaxed_in": "r²SCAN", "starting_structure": "a calculated one from the Alexandria database"}, "values": {"sites": {"Au": {"isomer_shift_mm_per_s": null, "quadrupole_splitting_mm_per_s": -0.42, "Vzz_1e21_V_per_m2": -3.74, "asymmetry": 0.63, "Vzz_axis": "along a"}}}, "ground_state": {"method": "r²SCAN", "program": "dft", "energy_above_hull_meV_per_atom": 99, "magnetic_order": "none"}, "notes_on_the_results": {"notes": ["The parameters are for atoms at rest. Velocities are for the γ ray of 77.3 keV. The splitting has the sign of eQVzz, for the ground level's tabulated quadrupole moment Q of +547 mb (Stone, IAEA, INDC(NDS)-0833, 2021).", "At Au the isomer shift comes out as +5.06 mm/s.", "At Au, a coarser mesh of k-points changes the quadrupole splitting by 0.07 mm/s.", "By Löwdin's projections in the DFT code, Au's d orbitals hold 9.50 electrons, and dxy + dx²−y² − (dxz + dyz)/2 − dz² is 0.00, with z along the axis of Vzz. These counts move charge from anions to cations, so they compare only between sites with like neighbours, and to about 0.03 electron. A positive imbalance makes Vzz more positive, but uneven p orbitals, which aren't counted, often outweigh it.", "The isomer shift is against a source in Pt, from the density at the nucleus by a straight line that is fitted to the measured shifts of 12 sites. It misses those by nearly a fifth of their range, so the shift isn't given as a value."]}, "run_times": {"this_property": ["r²SCAN single point with electric field gradients (12 atoms, 756 k-points): 60 s on 4 vCPUs (Intel Xeon).", "r²SCAN single point with electric field gradients on a coarser k-mesh as a check (12 atoms, 360 k-points): 47 s on 4 vCPUs (Intel Xeon).", "r²SCAN single point (12 atoms, 360 k-points): 26 s on 4 vCPUs (AMD EPYC).", "Together these used 8.9 vCPU-minutes."]}}